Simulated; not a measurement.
{"formula": "AgBS2", "space_group": "P2_1", "property": "phonon spectrum", "method": {"name": "harmonic phonons by finite displacements in r²SCAN", "program": "The DFT code for the forces and phonopy 4.13 for the dynamical matrices, with our own scripts for the force constants, their interpolation and the sums", "known_error": "In our tests of r²SCAN on insulators without moments, the highest optical frequency at Γ, without any longitudinal shift, was typically 1.3% from the measured one (91 crystals) and the entropy at 298 K 1.2% (62), with nine in ten within about 6 and 4%, but one soft polar mode was 30% too low. Those tests had phonopy's usual interpolation, and not this one, which hasn't been tested against measurement. It's least sure for the softest sound waves, which it can make too stiff or too soft, and so for the displacements, above all in layers, chains or molecules."}, "notes": ["The force constants are from frozen waves at 8 distinct wavevectors, on a superlattice that is at least 8 Å across.", "The LO–TO splitting is from Born charges and ε∞ found by perturbation theory with r²SCAN.", "The optical frequencies at Γ are without the shift of the longitudinal modes.", "On a superlattice under 10 Å across the displacements may be off by 5% or more, since it has few of the long waves on which they rest.", "The sums over the modes are given whether or not the crystal survives to each temperature, and leave out anharmonicity and thermal expansion.", "An instability between the calculated wavevectors could be missed, as could a weak one to a uniform strain.", "The Debye temperature is that of a Debye spectrum with the same mean frequency, and can lie far from the usual one, which rests on the sound waves.", "Wavevectors q are in the reciprocal axes of the conventional cell.", "The remaining notes are on the crystal's structure and ground state.", "r²SCAN puts Cu's and Ag's filled d levels too high, so such a compound's gap is typically 0.6 to 1.1 eV too narrow, and can close."], "values": {"has_imaginary_modes": false, "highest_frequency_cm-1": 919, "optical_frequencies_at_gamma_cm-1": [35, 56, 61, 75, 92, 121, 148, 188, 201, 245, 250, 306, 315, 370, 414, 460, 465, 699, 798, 860, 911], "highest_longitudinal_frequency_at_gamma_cm-1": 919, "frequencies_at_zone_boundary_cm-1": {"q = (1/2, 1/2, 0)": [24, 24, 39, 39, 73, 73, 89, 89, 168, 168, 210, 210, 244, 244, 303, 303, 395, 395, 463, 463, 771, 771, 888, 888], "q = (0, 0, 1/2)": [28, 31, 38, 46, 69, 70, 76, 109, 144, 147, 187, 188, 237, 243, 307, 320, 370, 410, 460, 466, 701, 792, 909, 910], "q = (0, 1/2, 1/2)": [31, 31, 42, 42, 72, 72, 101, 101, 163, 163, 193, 193, 241, 241, 298, 298, 395, 395, 461, 461, 770, 770, 898, 898], "q = (1/2, 0, 1/2)": [31, 39, 41, 50, 65, 90, 93, 116, 136, 148, 204, 211, 244, 248, 307, 313, 378, 414, 457, 462, 698, 805, 861, 902], "q = (1/2, 1/2, 1/2)": [33, 33, 41, 41, 75, 75, 100, 100, 179, 179, 202, 202, 239, 239, 305, 305, 394, 394, 462, 462, 760, 760, 890, 890], "q = (0, 1/2, 0)": [35, 35, 44, 44, 66, 66, 105, 105, 165, 165, 201, 201, 233, 233, 295, 295, 395, 395, 463, 463, 769, 769, 903, 903], "q = (1/2, 0, 0)": [36, 39, 40, 48, 62, 63, 90, 119, 155, 156, 197, 209, 237, 248, 306, 311, 376, 414, 455, 466, 701, 808, 865, 899]}, "dispersion_cm-1": {"(ζ, 0, 0)": {"ζ = 0": [0, 0, 0, 35, 56, 61, 83, 92, 123, 148, 191, 201, 245, 250, 306, 316, 370, 414, 460, 465, 699, 808, 868, 911], "ζ = 1/8*": [17, 20, 29, 36, 56, 61, 83, 97, 127, 149, 192, 202, 245, 249, 306, 315, 371, 413, 460, 465, 700, 808, 868, 909], "ζ = 1/4*": [30, 33, 38, 43, 57, 64, 84, 107, 137, 152, 194, 205, 242, 248, 306, 313, 373, 413, 458, 466, 700, 808, 867, 905], "ζ = 3/8*": [36, 38, 40, 46, 59, 65, 88, 116, 149, 155, 196, 208, 239, 248, 306, 312, 375, 413, 456, 466, 701, 808, 866, 901], "ζ = 1/2": [36, 39, 40, 48, 62, 63, 90, 119, 155, 156, 197, 209, 237, 248, 306, 311, 376, 414, 455, 466, 701, 808, 865, 899]}, "(0, ζ, 0)": {"ζ = 0": [0, 0, 0, 35, 56, 64, 75, 98, 121, 148, 188, 202, 245, 250, 307, 315, 370, 414, 460, 465, 743, 798, 860, 920], "ζ = 1/8*": [15, 19, 24, 35, 57, 64, 78, 101, 128, 152, 187, 200, 244, 249, 304, 313, 369, 421, 448, 471, 745, 795, 865, 918], "ζ = 1/4*": [25, 35, 36, 37, 58, 66, 86, 107, 142, 165, 186, 195, 242, 246, 296, 308, 372, 431, 436, 474, 752, 787, 877, 916], "ζ = 3/8*": [31, 37, 41, 44, 61, 68, 97, 109, 156, 171, 192, 198, 238, 238, 292, 301, 381, 412, 451, 471, 760, 778, 891, 911], "ζ = 1/2": [35, 35, 44, 44, 66, 66, 105, 105, 165, 165, 201, 201, 233, 233, 295, 295, 395, 395, 463, 463, 769, 769, 903, 903]}, "(0, 0, ζ)": {"ζ = 0": [0, 0, 0, 35, 58, 61, 75, 92, 126, 148, 189, 201, 246, 250, 306, 315, 370, 414, 461, 465, 699, 800, 906, 911], "ζ = 1/8*": [9, 14, 28, 35, 58, 63, 74, 94, 127, 147, 188, 202, 243, 250, 306, 316, 370, 413, 461, 465, 700, 799, 907, 911], "ζ = 1/4*": [17, 25, 35, 46, 61, 67, 72, 100, 131, 147, 185, 201, 238, 248, 306, 318, 370, 412, 461, 466, 700, 796, 908, 911], "ζ = 3/8*": [24, 32, 36, 48, 67, 70, 73, 106, 139, 147, 184, 195, 236, 245, 307, 320, 370, 410, 461, 466, 701, 793, 909, 911], "ζ = 1/2": [28, 31, 38, 46, 69, 70, 76, 109, 144, 147, 187, 188, 237, 243, 307, 320, 370, 410, 460, 466, 701, 792, 909, 910]}}, "density_of_states": {"bin_width_cm-1": 50, "percent_of_modes": [16, 13, 6, 10, 12, 2, 7, 5, 6, 6, 0, 0, 0, 0, 3, 5, 1, 5, 3]}, "mean_frequency_cm-1": 304, "mean_frequency_by_element_cm-1": {"Ag": 68, "B": 607, "S": 271}, "debye_temperature_of_the_mean_frequency_K": 584, "widest_gap_cm-1": 224, "branch_groups": [{"branches": 12, "range_cm-1": [0, 212], "kinetic_energy_percent": {"Ag": 49, "S": 47}}, {"branches": 2, "range_cm-1": [233, 250], "kinetic_energy_percent": {"S": 83, "B": 10}}, {"branches": 2, "range_cm-1": [292, 320], "kinetic_energy_percent": {"S": 90}}, {"branches": 4, "range_cm-1": [369, 474], "kinetic_energy_percent": {"S": 56, "B": 44}}, {"branches": 2, "range_cm-1": [698, 808], "kinetic_energy_percent": {"B": 82, "S": 18}}, {"branches": 2, "range_cm-1": [860, 919], "kinetic_energy_percent": {"B": 84, "S": 16}}], "zero_point_energy_meV_per_atom": 56.6, "vibrational_free_energy_meV_per_atom": {"50 K": 55, "100 K": 51, "200 K": 32, "298 K": 5, "600 K": -114, "1000 K": -329}, "vibrational_entropy_J_per_K_mol_atoms": {"50 K": 5.9, "100 K": 12.4, "200 K": 22.5, "298 K": 30.0, "600 K": 45.2, "1000 K": 57.4}, "isochoric_heat_capacity_J_per_K_mol_atoms": {"50 K": 7.2, "100 K": 11.9, "200 K": 17.2, "298 K": 20.0, "600 K": 23.2, "1000 K": 24.3}, "isochoric_specific_heat_at_298_K_J_per_g_K": 0.437, "mean_on_site_force_constant_N_per_m": {"Ag": 47, "B": 279, "S": 202}, "rms_displacement_along_one_axis_at_298_K_Å": {"Ag": 0.187, "B": 0.12, "S": 0.139}, "rms_displacement_along_one_axis_at_0_K_Å": {"Ag": 0.057, "B": 0.063, "S": 0.058}, "rms_displacement_by_axis_at_298_K_Å": {"Ag": {"a": 0.183, "b": 0.208, "c": 0.156}, "B": {"a": 0.136, "b": 0.12, "c": 0.103}, "S": {"a": 0.159, "b": 0.144, "c": 0.107}}}, "structure": {"cell": {"a": 4.269, "b": 4.854, "c": 7.511, "beta": 100.23}, "sites": [["Ag", "2a", 0.1778, 0, 0.1153], ["B", "2a", 0.102, 0.1016, 0.6133], ["S", "2a", 0.1599, 0.2962, 0.407], ["S", "2a", 0.2931, 0.2141, 0.8305]], "relaxed_in": "r²SCAN", "starting_structure": "a calculated one from the Alexandria database"}, "ground_state": {"method": "r²SCAN", "program": "dft", "energy_above_hull_meV_per_atom": 72, "magnetic_order": "none"}, "notes_on_the_results": {"notes": ["For the interpolation, each force constant, apart from the dipoles' part, which is summed by Ewald's method, is shared among its pair's periodic images, with weights that fall as the seventh power of their distance, and the shares are then adjusted to meet Born and Huang's conditions of rotational invariance and zero stress. That leaves the modes at the superlattice's own wavevectors as they were calculated.", "The zone's boundary is listed only where a wave doubles the cell. The softest mode there has 70% of its kinetic energy on Ag and 28% on S. Ag moves furthest.", "The dispersion's lines are in the reciprocal axes of the conventional cell, and run from Γ up to the wave that doubles the primitive cell. A point with * is interpolated, which is least sure for the lowest branches, and can make a real mode imaginary, or an imaginary one real. At ζ = 0 the longitudinal modes have their shift for that direction. On a superlattice under 10 Å across, a low mode with * can be off by half or more, as one was in our test of HfVGe.", "The remaining notes are on the crystal's structure and ground state.", "The crystal lies 72 meV per atom above another structure of this formula, one built by analogy with a form of NaBS₂, in space group R3c."]}, "run_times": {"this_property": ["r²SCAN single point, 25 runs (8 atoms, 192 k-points): 19 to 49 s each on 4 vCPUs (Intel Xeon), summing to 14 min.", "r²SCAN single point, 84 runs (16 atoms, 96 k-points): 6 to 29 s each on 16 vCPUs, summing to 18 min.", "r²SCAN DFPT permittivity and Born charges with their ground state (8 atoms, 108 k-points, further k-points of its own for the field's response): 12 s on 16 vCPUs (AMD EPYC).", "phonopy, phonon spectrum and thermal properties from given force constants (8 atoms): 3 s on 4 vCPUs (AMD EPYC).", "phonopy, phonon spectrum and thermal properties from given force constants (8 atoms): 13 s on 1 vCPU (Intel Xeon).", "phonopy, phonon density of states from given force constants (8 atoms): 5 s on 1 vCPU (Intel Xeon).", "phonopy, phonon dispersion from given force constants (8 atoms): 1 s on 1 vCPU (Intel Xeon).", "Together these used 5.7 vCPU-hours."]}}